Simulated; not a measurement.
{"formula": "LiAl(PO4)(OH)", "space_group": "P-1", "property": "the electronic and static permittivities, Born charges and optical vibrations at Γ", "method": {"name": "the dielectric response, starting from the crystal as relaxed in PBEsol", "program": "our DFT code", "run_in": "PBEsol", "as_run": ["Our DFT code calculated the response to a field and the vibrations at Γ by perturbation theory in PBEsol, for the relaxed crystal."], "by_quantity": ["birefringence: PBEsol, of the electrons alone, at long wavelengths; in size", "refractive index: PBEsol, of the electrons alone, at long wavelengths"], "in_general": "Perturbation theory gives the electronic permittivity and, except in most magnets, the Born charges. Where it can't take the ground state's functional, another stands in. Harmonic vibrations give the ions' part. Against measurements, r²SCAN's electronic permittivity was typically 5% off (HSE06's 2%), at worst 31% high or 66% low, and the top frequency 3%. Across 120 crystals, r²SCAN's static permittivity was typically 4% off below 20, and 21% above. Our DFT code gives the electrons' response and force constants. A repeat uses VASP. Our own scripts take slopes where runs give only forces or Berry phases, impose symmetry and sum rules, find the modes, and apply Gonze and Lee's formulas."}, "notes": ["Our DFT code calculated the response to a field and the vibrations at Γ by perturbation theory in PBEsol, for the relaxed crystal."], "structure": {"cell": {"a": 5.028, "b": 5.213, "c": 7.033, "alpha": 106.39, "beta": 109.06, "gamma": 98.31}, "sites": [["Li", "2i", 0.2529, 0.6104, 0.184], ["Al", "1a", 0, 0, 0], ["Al", "1b", 0, 0, 0.5], ["H", "2i", 0.3474, 0.0716, 0.3463], ["P", "2i", 0.3254, 0.6427, 0.7677], ["O", "2i", 0.117, 0.6723, 0.8893], ["O", "2i", 0.1412, 0.9601, 0.2749], ["O", "2i", 0.2682, 0.7968, 0.6068], ["O", "2i", 0.3016, 0.3339, 0.6588], ["O", "2i", 0.3561, 0.24, 0.0691]], "relaxed_in": "PBEsol", "starting_structure": "a measured one from the Crystallography Open Database"}, "values": {"electronic_permittivity": 2.8, "static_permittivity": 7.3, "refractive_index": 1.674, "birefringence": 0.034, "lowest_optical_vibration_at_Γ_in_cm⁻¹": 131, "highest_vibration_at_Γ_without_the_longitudinal_shift_in_cm⁻¹": 3319, "highest_vibration_at_Γ_with_the_longitudinal_shift_in_cm⁻¹": 3352}, "notes_on_the_results": {"notes": ["Electronic permittivity ε∞, with the ions held: principal values of 2.75, 2.79 and 2.87, with a mean of 2.80. Well below the gap and above the vibrations, the mean gives a refractive index of 1.674, and the birefringence is 0.034.", "Born charges in e, as means over directions, with their range over an element's sites: Li +1.10, Al +3.12 to +3.25, H +0.59, P +3.40, O −1.72 to −1.52.", "Static permittivity, with the ions free and the cell held: principal values of 6.81, 7.34 and 7.84, with a mean of 7.33. Of the 4.53 that the ions add to the mean, 0.60 comes from the vibration at 438 cm⁻¹ (kinetic energy 46% O and 40% Al), 0.58 from that at 450 cm⁻¹ (56% O and 29% Al) and 0.42 from that at 361 cm⁻¹ (63% Al and 27% O). The lowest vibration that adds 0.1 or more is at 186 cm⁻¹ (81% O), and adds 0.12. The polar vibrations' mean frequency, weighted by what each adds and taken over inverse squares, is 362 cm⁻¹.", "Optical vibrations at Γ, without the longitudinal shift, run from 131 to 3319 cm⁻¹, and number 51. The lowest one's kinetic energy is 89% O, and the highest one's 94% H. With the field that a long polar wave brings, the highest frequency in any direction is 3352 cm⁻¹."]}, "run_times": {"this_calculation": ["Our DFT code, PBEsol DFPT Γ-point phonons, permittivity and Born charges with their ground state (18 atoms, 72 k-points, further k-points of its own for the field's response): 18 s on 16 vCPUs (AMD EPYC)."]}}